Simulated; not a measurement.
{"formula": "MnSO3·3H2O", "space_group": "P2_12_12_1", "property": "relaxed structure and formation energy", "method": {"name": "r²SCAN+U+rVV10 (U = 1.7 eV on Mn)", "program": "dft", "known_error": "On molecular and organic crystals with hydrogen in our tests, none with a Hubbard U, it put 14 formation energies 0.1 eV per atom below their measured enthalpies, and made volumes 5% too small, on average. Its competing phases and elements may have used any of our builds. Put on one zero, their energies agreed within 0.13 meV per atom in nine of ten, but about one magnetic run in fifty ended in another state."}, "notes": ["DFT took every step of the relaxation. No distortion of lower symmetry was looked for, except any that an order of spins or orbitals brings, so the crystal may be unstable against one.", "The hull is built from a list of measured and predicted phases of these elements, in the same method. Most of those were relaxed by a learned potential and then loosely by DFT, which in a few left the potential's cell as it was.", "The energies of the metals with a U, and of O₂, F₂ and Cl₂, each have a shift that is fitted to measured formation enthalpies.", "The formation energy leaves out zero-point energy, which matters with so much hydrogen.", "A label such as H1 counts that element's sites, in the structure's order.", "The formation energy is relative to Mn's fitted energy, H₂ molecules, orthorhombic S₈ and O₂'s fitted energy.", "Its gap is called direct or indirect in the zone of the magnetic cell, which is twice as large as the crystal's primitive cell and folds its bands.", "In our tests on oxides of divalent Mn or Ni, the gap in r²SCAN with a U was mostly too narrow, by up to 1.8 eV.", "r²SCAN+U+rVV10 can choose the wrong magnetic order, or give one to a crystal that really has none."], "values": {"formation_energy_eV_per_atom": -1.305, "energy_above_hull_meV_per_atom": 30, "band_gap_eV": 4.89, "gap_is_direct": false, "least_direct_gap_eV": 4.9, "density_g_per_cm3": 2.47, "volume_Å3_per_atom": 9.07, "magnetic_order": "antiferromagnetic", "kind_of_order_is_decided_in_this_method": true, "net_moment_μB_per_formula_unit": 0.0, "dimensions_of_bonding": 1, "is_polar": false, "nearest_neighbours_Å": {"H–O": 0.97, "S–O": 1.54, "Mn–O": 2.15}, "neighbours": {"Mn": "6 O at 2.15 to 2.24 Å [MnO₆ octahedron, angles 81 to 102°]", "H1, H2, H3 and H6": "1 O at 0.99 to 1.00 Å, facing 1 O at 1.66 to 1.73 Å (O–H···O 163 to 176°)", "H4 and H5": "1 O at 0.97 to 0.98 Å, facing 1 O at 1.83 to 1.93 Å (O–H···O 165 to 178°)", "S": "3 O (2 at 1.54 and 1 at 1.55 Å)", "O1, O2 and O5": "2 H at 0.97 to 1.00 Å (105 to 107° apart) and 1 Mn at 2.15 to 2.24 Å", "O3, O4 and O6": "1 S at 1.54 to 1.55 Å and 1 Mn at 2.16 to 2.21 Å (S–O–Mn 114 to 122°)"}, "lowest_mixture_of_other_formulas": [{"formula": "H2O", "space_group": "R-3", "share_of_atoms": 0.482, "formation_energy_eV_per_atom": -1.085, "structure_is_from": "the Materials Project"}, {"formula": "MnSO4·H2O", "space_group": "C2/c", "share_of_atoms": 0.482, "formation_energy_eV_per_atom": -1.601}, {"formula": "MnS", "space_group": "Fm-3m", "share_of_atoms": 0.036, "formation_energy_eV_per_atom": -1.107, "structure_is_from": "the Materials Project"}], "energy_above_that_mixture_meV_per_atom": 30}, "measured": ["The calculation began from the structure of COD 2015533 (Acta Crystallographica C, 2006, doi:10.1107/S0108270106028253).", "Measured on MnSO3(H2O)3 (gravegliaite, Pnma): density 2.39 g/cm³ (single crystal, calculated from X-ray cell).", "Measured on MnSO3(H2O)3 (Pnma): density 2.4 g/cm³ (single crystal).", "Measured: volume 9.38 Å³/atom (295 K, diffraction)."], "structure": {"cell": {"a": 5.587, "b": 9.466, "c": 9.603}, "sites": [["Mn", "4a", 0.2441, 0.1861, 0.2729], ["H", "4a", -0.0001, 0.7441, 0.5386], ["H", "4a", 0.0111, 0.6031, 0.6259], ["H", "4a", 0.0245, 0.4032, 0.1339], ["H", "4a", 0.1707, 0.972, 0.0659], ["H", "4a", 0.0628, 0.0382, 0.6167], ["H", "4a", 0.1803, 0.7914, 0.3476], ["S", "4a", 0.2393, 0.3421, 0.5615], ["O", "4a", -0.0107, 0.7069, 0.6348], ["O", "4a", 0.0073, 0.7996, 0.3666], ["O", "4a", 0.0106, 0.427, 0.599], ["O", "4a", 0.0566, 0.5778, 0.1342], ["O", "4a", 0.2152, 0.9895, 0.6325], ["O", "4a", 0.2242, 0.6286, 0.9057]], "relaxed_in": "r²SCAN+U+rVV10 (U = 1.7 eV on Mn)", "before_relaxation": {"source": "a measured one from the Crystallography Open Database", "space_group": "P2_12_12_1", "cell": {"a": 5.632, "b": 9.558, "c": 9.758}, "sites": [["Mn", "4a", 0.2458, 0.1876, 0.2765], ["H", "4a", 0.006, 0.726, 0.558], ["H", "4a", 0.008, 0.62, 0.639], ["H", "4a", 0.018, 0.38, 0.13], ["H", "4a", 0.131, 0.983, 0.114], ["H", "4a", 0.141, 0.024, 0.598], ["H", "4a", 0.151, 0.794, 0.34], ["S", "4a", 0.2464, 0.3401, 0.5653], ["O", "4a", 0.0024, 0.7024, 0.636], ["O", "4a", 0.0112, 0.7981, 0.3615], ["O", "4a", 0.0299, 0.4226, 0.6157], ["O", "4a", 0.0417, 0.5795, 0.1217], ["O", "4a", 0.243, 0.9847, 0.6327], ["O", "4a", 0.2477, 0.6327, 0.9118]]}}, "notes_on_the_results": {"notes": ["Through its 6 O, Mn shares corners with 3 S. Through its 3 O, S shares corners with 3 Mn.", "The strongest bonds, judged by their lengths, form chains, and the shortest contact between those is H–O at 1.66 Å. Between atoms other than H it is O–O at 2.66 Å.", "Started from a learned potential's guess instead, DFT ends with 32 of the 56 atoms over 0.15 Å from the places that are given, by up to 0.75 Å for H. That is 60 meV higher for all 56 atoms together.", "Another structure of this formula, one from the Materials Project in space group P2_1/c, lies 2 meV per atom below the crystal, which counts as a tie, and has nearly the same volume.", "Occupations of the d shells' natural orbitals, out of 1 for each spin, with U = 1.7 eV on Mn: Mn, majority 1.00 × 3, 0.99 × 2 and minority 0.08 × 2, 0.02 × 3."]}, "run_times": {"relaxation_and_ground_state": ["The learned potential PET-OMat, first guess at the structure, which DFT may not use (56 atoms): 30 s on 4 vCPUs (AMD EPYC).", "r²SCAN+U+rVV10 single point, 28 runs (spin-polarised): from 11 s (56 atoms, 16 k-points, light settings) to 42 s (112 atoms, 16 k-points, light settings) on 16 vCPUs (AMD EPYC), summing to 9.3 min.", "r²SCAN+U+rVV10 relaxation, 11 runs (spin-polarised): from 42 s (56 atoms, 12 k-points, 10 steps) to 2.0 min (112 atoms, 48 k-points, 2 steps) on 16 vCPUs (AMD EPYC), summing to 13 min.", "r²SCAN+U+rVV10 single point with band energies, 2 runs (112 atoms, 48 k-points, spin-polarised): 2.2 min (bands at 20 k-points) and 4.2 min (bands at 59 k-points) on 16 vCPUs (AMD EPYC).", "Together these used 7.8 vCPU-hours."]}}